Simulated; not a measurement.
{"formula": "SrAu2Ga2", "space_group": "I4/mmm", "property": "Bader charges", "method": {"name": "r²SCAN, with Bader's analysis of the density", "program": "our DFT code", "known_error": "In our tests on over 100 crystals, our DFT code's and VASP's mean charges of an element differed by 0.01 e in the median, and by about 0.3 e at most, in perchlorates, where our DFT code's match a calculation with all the electrons."}, "notes": ["A Bader charge is not an oxidation state: in a salt it's usually smaller, and in an alloy it also counts how the atoms share the space.", "Our own script averages the atoms' charges, and gives any maximum of the density on a bond between two like atoms of a non-metal or metalloid to those atoms.", "Electrons between the atoms, as in an electride, count as an atom's unless the density has a maximum there.", "The values leave out spin–orbit coupling."], "caution": "The crystal's structure or ground state is in some doubt; see the notes after the results.", "values": {"mean_charges_e": {"Sr": 1.45, "Au": -0.9, "Ga": 0.18}, "mean_basin_volumes_Å3": {"Sr": 19.0, "Au": 26.0, "Ga": 18.3}}, "structure": {"cell": {"a": 4.584, "c": 10.256}, "sites": [["Sr", "2a", 0, 0, 0], ["Au", "4d", 0, 0.5, 0.25], ["Ga", "4e", 0, 0, 0.374]], "relaxed_in": "r²SCAN", "starting_structure": "a calculated one from the Open Quantum Materials Database"}, "ground_state": {"method": "r²SCAN", "program": "our DFT code", "energy_above_hull_meV_per_atom": 31, "magnetic_order": "none"}, "notes_on_the_results": {"notes": ["The remaining notes are on the crystal's structure and ground state.", "The crystal lies 31 meV per atom above another structure of this formula, one from the Materials Project in space group P4/nmm."]}, "run_times": {"this_property": ["Our DFT code, r²SCAN single point with Bader charges (5 atoms, 864 k-points): 10 s on 4 vCPUs (AMD EPYC)."]}}